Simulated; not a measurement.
{"formula": "KCaCdBr5", "space_group": "C2/c", "property": "relaxed structure and formation energy", "method": {"name": "r²SCAN+rVV10", "program": "dft"}, "notes": ["A learned potential took the relaxation's first steps, and DFT finished it. No distortion of lower symmetry was looked for, except any that an order of spins or orbitals brings, so the crystal may be unstable against one.", "The hull is built from a list of measured and predicted phases of these elements, in the same method. Most of those were relaxed by a learned potential and then loosely by DFT, which in a few left the potential's cell as it was.", "A label such as Br1 counts that element's sites, in the structure's order.", "The formation energy is relative to bcc K, fcc Ca, hcp Cd and solid Br₂.", "Our list of phases has no other structure of this formula, so none was compared.", "The gap of a halide in r²SCAN+rVV10 is typically 25 to 35% too narrow, by our tests."], "values": {"formation_energy_eV_per_atom": -1.713, "energy_above_hull_meV_per_atom": 58, "cohesive_energy_eV_per_atom": 3.2, "band_gap_eV": 3.87, "gap_is_direct": true, "least_direct_gap_eV": 3.87, "density_g_per_cm3": 3.56, "volume_Å3_per_atom": 34.51, "magnetic_order": "none", "dimensions_of_bonding": 3, "is_polar": false, "nearest_neighbours_Å": {"Cd–Br": 2.59, "Ca–Br": 2.79, "K–Br": 3.24}, "neighbours": {"K": "9 Br (5 at 3.24 to 3.40 and 4 at 3.89 to 4.13 Å)", "Ca": "6 Br (2 at 2.79, 2 at 2.91 and 2 at 2.94 Å) [CaBr₆ octahedron, angles 82 to 98°]", "Cd": "4 Br (2 at 2.59 and 2 at 2.62 Å) [CdBr₄ tetrahedron, angles 100 to 117°]", "Br1": "2 Ca at 2.79 Å (132° apart) and 1 K at 3.24 Å", "Br2": "1 Cd at 2.59 Å, 1 Ca at 2.91 Å and 2 K at 3.25 and 3.89 Å", "Br3": "1 Cd at 2.62 Å, 1 Ca at 2.94 Å and 2 K at 3.40 and 4.13 Å"}, "lowest_mixture_of_other_formulas": [{"formula": "KCaBr3", "space_group": "Cmcm", "share_of_atoms": 0.625, "formation_energy_eV_per_atom": -2.205, "structure_is_from": "the Materials Project"}, {"formula": "CdBr2", "space_group": "P6_3mc", "share_of_atoms": 0.375, "formation_energy_eV_per_atom": -1.048, "structure_is_from": "the Materials Project"}], "energy_above_that_mixture_meV_per_atom": 58}, "structure": {"cell": {"a": 9.327, "b": 12.521, "c": 10.224, "beta": 112.34}, "sites": [["K", "4e", 0, 0.3495, 0.25], ["Ca", "4a", 0, 0, 0], ["Cd", "4e", 0, 0.682, 0.25], ["Br", "4e", 0, 0.0903, 0.25], ["Br", "8f", 0.1323, 0.2065, 0.6142], ["Br", "8f", 0.1808, 0.4393, 0.9556]], "relaxed_in": "r²SCAN+rVV10", "before_relaxation": {"source": "a calculated one from the Alexandria database", "space_group": "C2/c", "cell": {"a": 9.646, "b": 12.836, "c": 10.552, "beta": 113.58}, "sites": [["K", "4e", 0, 0.3406, 0.25], ["Ca", "4a", 0, 0, 0], ["Cd", "4e", 0, 0.6824, 0.25], ["Br", "4e", 0, 0.0832, 0.25], ["Br", "8f", 0.1233, 0.2068, 0.6123], ["Br", "8f", 0.1822, 0.4448, 0.9429]]}}, "notes_on_the_results": {"notes": ["Through its 6 Br, Ca shares corners with 2 Ca (Ca–Br–Ca 132°) and 4 Cd. Through its 4 Br, Cd shares corners with 4 Ca. That count leaves out K.", "No moments survive from a start with parallel spins.", "The band gap is direct, at Γ."], "on_the_method": {"known_error": "On compounds with a large volume per atom in our tests, it missed measured formation enthalpies by 0.06 eV per atom and volumes by 1.7% on average. Its competing phases and elements may have used any of our builds. Put on one zero, their energies agreed within 0.13 meV per atom in nine of ten, but about one magnetic run in fifty ended in another state."}}, "run_times": {"relaxation_and_ground_state": ["The learned potential PET-MAD, first guess at the structure, which DFT may not use (16 atoms): 14 s on 4 vCPUs (AMD EPYC).", "r²SCAN+rVV10 single point, 2 runs (16 atoms): 5 s (3×3×3 k-mesh, spin-polarised) and 14 s (84 k-points) on 16 vCPUs.", "r²SCAN+rVV10 relaxation (16 atoms, 3×3×3 k-mesh, 6 steps): 7 s on 16 vCPUs (AMD EPYC).", "r²SCAN+rVV10 single point with band energies (16 atoms, 3×3×3 k-mesh, bands at 51 k-points): 20 s on 16 vCPUs (Intel Xeon).", "r²SCAN+rVV10 single point with band energies (16 atoms, 3×3×3 k-mesh, bands at 5 k-points): 25 s on 4 vCPUs (Intel Xeon).", "Together these used 15 vCPU-minutes."]}}